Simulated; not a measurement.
{"formula": "CaFeZrNbO7", "space_group": "C2/c", "property": "electric field gradients and quadrupole couplings", "method": {"name": "r²SCAN+U (U = 2.5 eV on Fe)", "program": "dft", "known_error": "In our tests on 74 crystals, none a known magnet or with a U, 83 quadrupole couplings lay typically 10% from the measured ones, but small ones can be far off, and in four salts with nearly degenerate d orbitals Fe's Mössbauer splittings were mostly 1.6 to 3 times too large."}, "notes": ["The gradients are for atoms at rest. Vzz is the tensor's principal value of largest size. A coupling is the size of eQVzz/h, for the isotope's tabulated quadrupole moment Q (Stone, IAEA, INDC(NDS)-0833, 2021). A site's number counts its element's sites in the structure's order.", "The gradients are those of the magnetic state, whose order, uneven filling of the orbitals or slight distortion can give a site a gradient or an asymmetry that the structure's symmetry forbids. Where it makes a site's atoms differ, the largest is given. An NQR line leaves out the hyperfine field of that order, which would split it.", "The remaining notes are on the crystal's structure and ground state.", "In our tests on oxides, the gap in r²SCAN with a U missed measured ones by 0.5 eV on average, and was about as often too wide as too narrow.", "r²SCAN+U can choose the wrong magnetic order, or give one to a crystal that really has none."], "caution": "Some of these results are doubtful; see the notes after them.", "structure": {"cell": {"a": 12.638, "b": 7.423, "c": 11.466, "beta": 100.64}, "sites": [["Ca", "8f", 0.1239, 0.1228, 0.0012], ["Fe", "4e", 0, 0.0451, 0.25], ["Fe", "4e", 0, 0.6331, 0.25], ["Zr", "8f", 0.1126, 0.3758, 0.473], ["Nb", "8f", 0.2461, 0.3671, 0.2453], ["O", "8f", 0.0027, 0.3786, 0.9227], ["O", "8f", 0.0294, 0.1378, 0.403], ["O", "8f", 0.103, 0.1567, 0.7817], ["O", "8f", 0.113, 0.4461, 0.2923], ["O", "8f", 0.1994, 0.1284, 0.2114], ["O", "8f", 0.2067, 0.422, 0.0712], ["O", "8f", 0.2077, 0.1811, 0.5848]], "relaxed_in": "r²SCAN+U (U = 2.5 eV on Fe)", "starting_structure": "a calculated one from the Materials Project"}, "values": {"sites": {"Ca": {"Vzz_1e21_V_per_m2": -1.14, "asymmetry": 0.43, "isotope": "43Ca", "quadrupole_coupling_size_MHz": 1.13, "highest_NQR_line_MHz": 0.237}, "Fe1": {"Vzz_1e21_V_per_m2": -12.7, "asymmetry": 0.8}, "Fe2": {"Vzz_1e21_V_per_m2": -3.71, "asymmetry": 0.75}, "Zr": {"Vzz_1e21_V_per_m2": 6.61, "asymmetry": 0.15, "isotope": "91Zr", "quadrupole_coupling_size_MHz": 28.1, "highest_NQR_line_MHz": 8.4}, "Nb": {"Vzz_1e21_V_per_m2": 5.46, "asymmetry": 0.74, "Vzz_axis": "at 55° to its shortest bond (to O)", "isotope": "93Nb", "quadrupole_coupling_size_MHz": 42.3, "highest_NQR_line_MHz": 6.72}, "O1": {"Vzz_1e21_V_per_m2": 1.58, "asymmetry": 0.85, "isotope": "17O", "quadrupole_coupling_size_MHz": 0.979, "highest_NQR_line_MHz": 0.265}, "O2": {"Vzz_1e21_V_per_m2": 2.58, "asymmetry": 0.34, "isotope": "17O", "quadrupole_coupling_size_MHz": 1.6, "highest_NQR_line_MHz": 0.469}, "O3": {"Vzz_1e21_V_per_m2": -2.66, "asymmetry": 0.61, "isotope": "17O", "quadrupole_coupling_size_MHz": 1.65, "highest_NQR_line_MHz": 0.465}, "O4": {"Vzz_1e21_V_per_m2": -2.27, "asymmetry": 0.59, "isotope": "17O", "quadrupole_coupling_size_MHz": 1.41, "highest_NQR_line_MHz": 0.399}, "O5": {"Vzz_1e21_V_per_m2": 0.97, "asymmetry": 0.63, "isotope": "17O", "quadrupole_coupling_size_MHz": 0.599, "highest_NQR_line_MHz": 0.169}, "O6": {"Vzz_1e21_V_per_m2": -1.1, "asymmetry": 0.95, "isotope": "17O", "quadrupole_coupling_size_MHz": 0.678, "highest_NQR_line_MHz": 0.181}, "O7": {"Vzz_1e21_V_per_m2": 1.57, "asymmetry": 0.37, "isotope": "17O", "quadrupole_coupling_size_MHz": 0.971, "highest_NQR_line_MHz": 0.284}}}, "ground_state": {"method": "r²SCAN+U", "program": "dft", "energy_above_hull_meV_per_atom": 12, "magnetic_order": "antiferromagnetic"}, "notes_on_the_results": {"notes": ["By Löwdin's projections, Nb's d orbitals hold 3.02 electrons, and dxy + dx²−y² − (dxz + dyz)/2 − dz² is +0.05, with z along the axis of Vzz. These counts move charge from anions to cations, so they compare only between sites with like neighbours, and to about 0.03 electron. A positive imbalance makes Vzz more positive, but uneven p orbitals, which aren't counted, often outweigh it.", "Where the asymmetry is near 1, Vzz's sign and axis say little.", "The remaining notes are on the crystal's structure and ground state.", "The crystal's relaxation began in space group P-1 with 44 atoms in the primitive cell, and ended within 0.03 Å of the higher symmetry of space group C2/c."]}, "run_times": {"this_property": ["r²SCAN+U single point with electric field gradients (88 atoms, 50 k-points, spin-polarised): 24 min on 16 vCPUs (AMD EPYC).", "r²SCAN+U single point (88 atoms, 50 k-points, spin-polarised): 3.1 min on 32 vCPUs (AMD EPYC).", "Together these used 8.1 vCPU-hours."]}}